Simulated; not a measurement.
{"formula": "RhSbF6", "space_group": "Fm-3m", "property": "Bader charges", "method": {"name": "r²SCAN, with Bader's analysis of the density", "program": "our DFT code", "known_error": "In our tests on over 100 crystals, our DFT code's and VASP's mean charges of an element differed by 0.01 e in the median, and by about 0.3 e at most, in perchlorates, where our DFT code's match a calculation with all the electrons."}, "notes": ["A Bader charge is not an oxidation state: in a salt it's usually smaller, and in an alloy it also counts how the atoms share the space.", "Our own script averages the atoms' charges, and gives any maximum of the density on a bond between two like atoms of a non-metal or metalloid to those atoms.", "The values leave out spin–orbit coupling.", "The remaining notes are on the crystal's structure and ground state.", "In our tests on compounds of Rh, Ir, Pd, Pt or Au with oxygen or a halogen, the gap in r²SCAN was typically 30 to 50% narrower than HSE06's, which may itself be too wide.", "With spin–orbit coupling a gap in r²SCAN is usually too narrow, so it needn't be nearer the real one than the gap without."], "structure": {"cell": {"a": 8.281}, "sites": [["Rh", "4a", 0, 0, 0], ["Sb", "4b", 0.5, 0.5, 0.5], ["F", "24e", 0.241, 0, 0]], "relaxed_in": "r²SCAN", "starting_structure": "a calculated one from the Alexandria database"}, "values": {"mean_charges_e": {"Rh": 1.68, "Sb": 2.48, "F": -0.69}, "mean_basin_volumes_Å3": {"Rh": 12.5, "Sb": 14.4, "F": 16.0}}, "ground_state": {"method": "r²SCAN", "program": "our DFT code", "energy_above_hull_meV_per_atom": 118, "magnetic_order": "none"}, "notes_on_the_results": {"notes": ["The basins leave out 13% of the cell, where the density is under 0.001 electrons per bohr³."]}, "run_times": {"this_property": ["Our DFT code, r²SCAN single point with Bader charges (8 atoms, 7×7×7 k-mesh): 8 s on 4 vCPUs (AMD EPYC)."]}}